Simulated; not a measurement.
{"formula": "BaSrMo2O6", "space_group": "I4/mmm", "property": "plasma frequency and Fermi velocity", "method": {"name": "r²SCAN+U (U = 2.7 eV on Mo)", "program": "The DFT code and BoltzTraP2 26.3.1", "known_error": "In our tests on 28 metals, its plasma frequencies missed the measured ones by 13% in the median and were mostly too high, most of all in the magnets Fe and FeSn, at 1.7 and 2.6 times the measured."}, "notes": ["These figures depend on the U, and this method can leave a real Mott insulator metallic.", "These are the figures of the magnetic order that is given, and can change much with that order.", "The remaining notes are on the crystal's structure and ground state.", "r²SCAN+U can choose the wrong magnetic order, or give one to a crystal that really has none.", "With a U, an order of the d orbitals can distort a crystal far more than it really does."], "caution": "Some of these results are doubtful; see the notes after them.", "values": {"plasma_frequency_eV": null, "rms_fermi_velocity_1e5_m_per_s": null, "resistivity_times_mean_free_path_1e-16_ohm_m2": null}, "structure": {"cell": {"a": 5.798, "c": 7.875}, "sites": [["Ba", "2a", 0, 0, 0], ["Sr", "2b", 0, 0, 0.5], ["Mo", "4d", 0, 0.5, 0.25], ["O", "4c", 0, 0.5, 0], ["O", "8f", 0.25, 0.25, 0.25]], "relaxed_in": "r²SCAN+U (U = 2.7 eV on Mo)", "starting_structure": "a calculated one from the Materials Project"}, "ground_state": {"method": "r²SCAN+U", "program": "dft", "energy_above_hull_meV_per_atom": 31, "magnetic_order": "antiferromagnetic", "kind_of_order_is_decided_in_this_method": false}, "notes_on_the_results": {"notes": ["The sums over the Fermi surface are at 300 K, without spin–orbit coupling. The plasma frequency is Drude's, unscreened. All electrons are taken to have one mean free path λ, which isn't calculated. Correlations that make electrons heavier are left out. The figures below failed a check, so they are only a guide, and aren't given as values.", "The plasma frequency is 0.24 eV in the ab plane and 3.95 along c, with a root mean square of 2.29. The root-mean-square velocity is 4.51 × 10⁵ m/s. On their own k-mesh, these sums have 0.13 states per eV and atom at the Fermi level.", "The resistivity times λ is 1900 × 10⁻¹⁶ Ω m² in the ab plane and 15.9 along c, with a harmonic mean of 46.8. A product of over 999 isn't given as a value, since it is only rough, and the k-mesh's noise can make it far too low.", "These figures aren't quite converged: between the two densest k-meshes that were used, the lowest, the middle and the highest plasma frequency differ by 0.02, 0.02 and 0.14 eV, and their root mean square by 4%.", "These figures fail our check of the slopes at some points, where the interpolated ones are about 6% too shallow.", "The remaining notes are on the crystal's structure and ground state.", "The crystal's relaxation began in space group Fm-3m with 10 atoms in the primitive cell, and didn't keep that symmetry.", "The magnetic order is undecided, since a last start reached a state below the one that is given, and no other orders were tried there.", "Relaxed from bonds that are long and short in turn from ion to ion, which the starting structure's symmetry forbids, the crystal reaches a state with opposed spins that lies 99 meV per Mo below the state that is given, with a gap of about 0.9 eV. That shifts atoms by up to 0.04 Å, and the gain includes any tilts or other moves that come with it. So it would distort, and the values are the undistorted crystal's.", "The crystal comes out as a metal with its U, which suits insulators: a U favours moments, and an order of charges or orbitals that would open a gap can be missed."]}, "run_times": {"this_property": ["r²SCAN+U single point with band energies, 34 runs (20 atoms, 360 k-points, spin-polarised): from 41 s (bands at 39 k-points) to 4.7 min (bands at 552 k-points) on 16 vCPUs (AMD EPYC), summing to 68 min.", "BoltzTraP2, band interpolation and Boltzmann transport, 5 runs (20 atoms, 12 bands): from 4 s (39 irreducible k-points) to 18 s (1,296 irreducible k-points) on 4 vCPUs (AMD EPYC), summing to 40 s.", "BoltzTraP2, band interpolation and Boltzmann transport, 2 runs (20 atoms, 12 bands): 58 s (3,312 irreducible k-points) and 7.3 min (9,108 irreducible k-points) on 32 vCPUs (AMD EPYC).", "Together these used 23 vCPU-hours."]}}